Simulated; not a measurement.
{"formula": "CrNb2O6", "space_group": "C2/m", "property": "magnetic ordering temperature, exchange couplings and magnons", "method": {"name": "r²SCAN+U (U = 1 eV on Cr) fit to collinear orders' energies, with a classical Monte Carlo", "program": "The DFT code and UppASD 6.0.2", "known_error": "On oxides and fluorides with a U it was mostly too low, and came within a quarter of the measured ordering temperature for 7 of 9 in our first test but only 1 of 11 in a second, where it gave 0.1 to 2 times the measured one, and it was far too high for a ferromagnetic iodide."}, "notes": ["These values belong to the calculated collinear order, which may well not be the real one, and another order would have others.", "The couplings are from the energies of collinear orders, with the relaxed crystal held. 20 runs were made, in cells of up to 36 atoms. The k-meshes have 24 to 48 points.", "The Curie–Weiss temperature is much rougher than an ordering temperature, and can have the wrong sign where couplings compete.", "A coupling's neighbours are the number of such pairs that an atom of its first site has, on average.", "With the same couplings, quantum spins S would have mean-field and Curie–Weiss temperatures (S + 1)/S times as large as these classical ones.", "With a U the couplings and magnons may still be too strong. Classical spins order too low, which can hide that in the temperature.", "The remaining notes are on the crystal's structure and ground state.", "In our tests on oxides, the gap in r²SCAN with a U missed measured ones by 0.5 eV on average, and was about as often too wide as too narrow.", "r²SCAN+U can choose the wrong magnetic order, or give one to a crystal that really has none."], "caution": "Some of these results are doubtful; see the notes after them.", "structure": {"cell": {"a": 9.849, "b": 3.775, "c": 6.649, "beta": 114.81}, "sites": [["Cr", "2a", 0, 0, 0], ["Nb", "4i", 0.1835, 0, 0.6461], ["O", "4i", 0.0163, 0, 0.709], ["O", "4i", 0.3026, 0, 0.4301], ["O", "4i", 0.3483, 0, 0.9044]], "relaxed_in": "r²SCAN+U (U = 1 eV on Cr)", "starting_structure": "a calculated one from the Alexandria database"}, "values": {"neel_temperature_K": null, "mean_field_temperature_K": 54, "curie_weiss_temperature_K": 46, "model_keeps_the_order": null, "magnon_bandwidth_meV": null, "mean_spins_with_what_they_induce_μB": {"Cr": 4.0}, "chief_couplings": [{"pair": "Cr–Cr", "distance_Å": 3.78, "neighbours": 2, "spins": "parallel", "J_meV": 6.56}, {"pair": "Cr–Cr", "distance_Å": 5.27, "neighbours": 4, "spins": "parallel", "J_meV": 0.08}, {"pair": "Cr–Cr", "distance_Å": 6.65, "neighbours": 2, "spins": "opposed", "J_meV": -0.17}, {"pair": "Cr–Cr", "distance_Å": 6.67, "neighbours": 4, "spins": "opposed", "J_meV": -0.14}, {"pair": "Cr–Cr", "distance_Å": 7.5, "neighbours": 4, "spins": "parallel", "J_meV": -0.16}, {"pair": "Cr–Cr", "distance_Å": 7.55, "neighbours": 2, "spins": "parallel", "J_meV": 0.03}, {"pair": "Cr–Cr", "distance_Å": 7.65, "neighbours": 4, "spins": "opposed", "J_meV": -0.03}]}, "ground_state": {"method": "r²SCAN+U", "program": "dft", "energy_above_hull_meV_per_atom": 60, "magnetic_order": "antiferromagnetic"}, "notes_on_the_results": {"notes": ["They are fitted to E = −Σ J e·e over pairs of unit vectors, so a positive J favours parallel spins. There are 7 couplings, out to 7.6 Å, which take in those of longer bonds. The fit misses the energies by 0.02 meV per spin, where those energies span 14 meV per spin.", "All of one atom's couplings add up to: Cr +13.9 meV. In such a sum each counts as positive where it favours this order. In the model, parallel spins lie 1.0 meV per spin above this order, with the structure held.", "Cooled in UppASD, the model ends in a spiral or canted state, 0.02 meV per spin below this order. That gain is 0.3% of the cooled state's energy. In that state the Cr–Cr pairs at 5.27 Å that are parallel in this order have a mean cosine of +0.12, and the Cr–Cr pairs at 7.50 Å that are parallel in this order have a mean cosine of +0.12. The gain is under twice what the fit misses its own energies by, so it doesn't show which state is really lower.", "In a classical Monte Carlo (UppASD) the cooled state orders at 13 K, against 54 K in mean field. Since that state isn't the collinear order that was calculated, only the mean-field figure, which is nearly the same for both, is given as a value. Its couplings of over a twentieth of the strongest join the spins only into chains. The Monte Carlo's figure then rests on what little holds the order together, and on the shape of the sample that was simulated, so it isn't given as a value. Whether and where the real crystal orders would also depend on quantum fluctuations and on the anisotropy, which is left out.", "The remaining notes are on the crystal's structure and ground state.", "Another structure of this formula, one built by analogy with a form of CrTa₂O₆, in space group P4_2/mnm, lies 56 meV per atom below the crystal."]}, "run_times": {"this_property": ["r²SCAN+U single point, 6 runs (18 atoms, 48 k-points, spin-polarised): 30 to 32 s each on 4 vCPUs (Intel Xeon), summing to 3.1 min.", "r²SCAN+U single point, 14 runs (spin-polarised): from 13 s (18 atoms, 45 k-points) to 52 s (36 atoms, 24 k-points) on 16 vCPUs (Intel Xeon), summing to 5.9 min.", "UppASD, classical Heisenberg Monte Carlo temperature scan with the model's ground state (2 spins and 22 couplings per cell, supercells of some thousands of spins): 35 s on 16 vCPUs (Intel Xeon).", "Together these used 1.9 vCPU-hours."]}}